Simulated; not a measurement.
{"fragment": "IrCl(CO)3", "formula": "IrC3O3Cl", "covered_by": "H*, 8 in the cell, or 7.8 a nm²", "face": "IrAl(110)", "about": "Part of a network of reactions for the thermal atomic layer deposition of IrAl on itself. The slab was cut from the crystal at rev-vdW-DF2's lattice (a = 3.006 Å), and is 6.5 Å thick, with its lowest 50% of atoms held and Al and Ir outermost. In rev-vdW-DF2 it had the lowest surface energy, by only 1 to 3%, of 8 endings of 5 low-index faces that aren't polar, each in its smallest cell, at chemical potentials midway between those of the film's equilibria with its two neighbouring solids. In rev-vdW-DF2's tests of this slab with Cl, CO and an adatom, a finer k-mesh than the energies' moved an energy of adsorption by up to 0.04 eV (2.2%), a wider cell (where the site was the same) by 0.02 eV (1.0%), and more held layers by 0.08 eV (4.1%), where the percentages are of those energies' mean size.", "method": "Plane-wave PAW DFT in our DFT code. rev-vdW-DF2 made the structures and vibrations, from starts that learned potentials proposed, and r²SCAN+rVV10, optB88-vdW and RPBE are single points on those structures. optB88-vdW is close kin to rev-vdW-DF2, so their agreement shows little. RPBE has no dispersion, so it binds large fragments too weakly, to the slab and to each other. A star marks what is adsorbed. Energies are electronic, with no zero-point energy unless they say so. PET-MAD ran with D3 dispersion. The slab is Al32Ir32, with its lowest 32 atoms held, in a cell of 1.02 nm² by 25 Å, with a dipole correction. Its k-mesh is 2×2 shifted for structures and 3×3 for energies, which are extrapolated from a Gaussian smearing of 0.2 eV. Each energy had a search for lower electronic states. rev-vdW-DF2's also tested for a magnet, and the other methods have spin only where it found one. In a bond or a structure the slab's atoms are marked (s) and the layer's (l), and z is from the slab's highest atom under the layer alone. Atoms count as bonded within 1.22 times the sum of their covalent radii plus 0.1 Å, and hollows of different stacking aren't told apart. Wavenumbers are with the slab held still, so by the reduced mass the stretch of a bond to one of its atoms is too low, by up to about half where that atom is much the lighter. The layer is held still too, so the stretch of a heavy atom's bond to one of its light atoms can be several times too low. The layer's copies are spectators, and whatever the equation names is added to them. Every structure has that same count, which stay whole on the slab but are arranged anew, and its energy is taken against the layer alone, as its own search arranged it, which needn't be the lowest way. What is added can squeeze the spectators into the rest of a small cell, which can cost more than on a wide face at this coverage. Only a metal atom that is added, bare or in a complex, may bond to spectators, and not if one of its ligands is their like. Any other bond to one counts as another species, and so as another step. Whether such a layer would form, or last at a process's temperature, isn't tested here.", "the_layer_alone_in_rev-vdW-DF2": {"copies_by_their_bonds": {"H to 1 Ir": 8}}, "known_errors": ["Against 9 binding energies of H, O and small molecules on Ru, Rh and Ir, derived from measurements, the mean absolute error was 0.33 eV (29% of the mean size) in rev-vdW-DF2, 0.49 (43%) in r²SCAN+rVV10, 0.33 (29%) in optB88-vdW and 0.29 (25%) in RPBE. In rev-vdW-DF2, all of them were too strong. RPBE's error is mostly that of NH₃ and two alkanes, which it binds too weakly or not at all. In rev-vdW-DF2, 7 differences between them of over 0.2 eV (0.61 on average) were 25% off, and 100% had the right sign. So rev-vdW-DF2 missed our pass mark (0.2 eV and 25%, with differences under 50% off and 85% right in sign). Trends between faces are barely tested. No measured case had a halogen, a precursor or a large ligand, or was on Mo or a compound.", "In all 26 whole reactions that were checked against tabulated enthalpies (of metal halides, carbonyls and RuO₄), all four methods put the way from the gaseous precursor to the film too far uphill, by a mean 1.6 to 1.9 eV a molecule (47% to 57% of the mean size). Their spread doesn't show this error, and how it's shared among the steps is unknown.", "That check is of clean faces. Among spectators only two values were checked, water's binding among O on Ru and CO's barrier to burning among O on Rh (with 0.44 of a layer, against the measured 0.5), and the mean absolute error was 0.18 eV (20% of the mean size) in rev-vdW-DF2, 0.33 (37%) in r²SCAN+rVV10, 0.18 (21%) in optB88-vdW and 0.27 (30%) in RPBE. These are too few for a pass.", "A lower arrangement may exist. A fragment that is no step's reactant has seldom had such a start.", "Of 161 random states and tops on covered faces, a search twice as long from another seed found one lower by over 0.1 eV for 29 (18%), by 1.12 eV at most, and only a higher one for 25. It found one for 1 of the 2 that had none.", "In 14 random cases with no spin in the narrower cells, VASP's r²SCAN+rVV10 gave the saddles' heights over their two ends within 0.008 eV of this program's on average (1.0% of their mean size), and 0.04 eV at worst."], "search": "The learned potential PET-MAD relaxed 56 starts, and then 48 changes to the lowest. The starts brought the free molecule down onto the layer or into a hole in it, or took its poses from the clean face, so a lower form may lie behind a barrier. One more had DFT's state on the clean face, held while the spectators settled. Some were set aside, as it broke up (3 starts). Another learned potential relaxed the lowest again. DFT relaxed 7 of the proposed structures.", "reaction": "IrCl(CO)3(g) → IrCl(CO)3*", "its_energy_eV": {"covered": {"rev-vdW-DF2": -3.08, "r²SCAN+rVV10": -3.71, "optB88-vdW": -2.87, "RPBE": -1.43, "range": "2.28 eV, 82% of their mean size (0.84 eV without RPBE)", "signs": "agree"}, "clean": {"rev-vdW-DF2": -3.05, "r²SCAN+rVV10": -3.49, "optB88-vdW": -2.91, "RPBE": -1.36}}, "rise_from_the_clean_face_eV": {"rev-vdW-DF2": -0.03, "r²SCAN+rVV10": -0.22, "optB88-vdW": 0.03, "RPBE": -0.07, "range": "0.25 eV, of values near zero (0.25 eV without RPBE)", "signs": "too near zero to tell"}, "entrance": "PET-MAD pressed the molecule through the layer onto the slab and lifted it off in several ways, and DFT relaxed only the highest point of the lowest one or two, with the height of its centre held and springs that keep its bonds from stretching far, which can raise it. A point whose layer then moved by over 0.8 Å is passed over, so the easiest way in may be lower. It lay 2.7 Å from the slab, and at -0.61 eV against the free molecule in rev-vdW-DF2. So no clear barrier over the gas was seen, but the potential may hide one further in. The layer moved by up to 0.4 Å in that relaxation, so a point further in may lie higher.", "in_rev-vdW-DF2": {"bonded": "Ir to 1 Al and 2 Ir; C to 1 Ir (×2); Cl to 1 Al and 1 Ir", "bonded_on_the_clean_face": "Ir to 1 Al and 2 Ir; C to 1 Al and 1 Ir; O to 1 Al; C to 1 Ir; Cl to 1 Al and 1 Ir", "bonds_to_the_slab_Å": {"Ir1–Al(s)": [2.61], "Ir1–Ir(s)": [2.8, 2.83], "C2–Ir(s)": [2.06], "C4–Ir(s)": [2.05], "Cl8–Ir(s)": [2.52], "Cl8–Al(s)": [2.57]}, "own_bonds_Å": {"Ir1–C2": 2.02, "C2–O3": 1.19, "Ir1–C4": 1.97, "C4–O5": 1.2, "Ir1–C6": 1.88, "C6–O7": 1.16}, "bader_charge_e": -1.29, "bader_charges_e": {"Ir1": 0.13, "C2": 0.78, "O3": -1.1, "C4": 0.73, "O5": -1.12, "C6": 0.94, "O7": -1.08, "Cl8": -0.57}, "work_function_eV": {"the_layer_alone": 5.13, "with_it": 5.7}, "wavenumbers_cm-1": "44 56 67 70 77 96 107 125 135 207 227 230 375 418 430 456 474 489 503 540 617 1700 1764 2014", "to_the_nearest_spectators_Å": ["O5–H(l) 2.52", "O3–H(l) 2.77", "O5–H(l) 2.88"], "structure_Å": "Ir1 0.00 0.00 2.06; C2 -1.89 -0.69 1.91; O3 -2.77 -0.88 2.69; C4 -0.22 1.94 1.83; O5 -0.51 2.87 2.54; C6 0.43 -0.08 3.89; O7 0.74 -0.14 5.00; Cl8 0.86 -2.75 1.93; Al(s) 1.08 -0.79 -0.18; Ir(s) 0.17 1.70 -0.16; Ir(s) -1.62 -0.76 -0.13; Al(s) -0.66 -3.21 -0.09; Ir(s) 2.00 -3.32 -0.26; H(l) -2.45 3.58 1.10; H(l) -4.12 -2.70 1.11; H(l) 1.73 4.26 1.37"}, "doubts": ["Some of these results are doubtful; see the notes after them."], "notes_on_the_results": {"doubts": ["IrCl(CO)3* is 0.32 eV higher in rev-vdW-DF2 in the lowest pose found with no bond past the usual limit.", "In rev-vdW-DF2 1 of 7 starts of IrCl(CO)3* didn't stay as they were. The lowest of those became Ir(CO)3* + Cl*, 0.04 eV above the given state, which may be short-lived.", "In rev-vdW-DF2 4 of 5 starts of IrCl(CO)3* on the clean face didn't stay as they were. The lowest of those became Ir(CO)3* + Cl*, 0.40 eV below the given state, which may be short-lived.", "On PET-MAD 47 of 112 starts of IrCl(CO)3* on the clean face broke up, so it may split as it lands. Its state is only the lowest that stayed whole."]}, "run_times": ["a search for a fragment's layers with the learned potential PET-MAD (88 atoms): 1,201 s on 16 vCPUs (AMD EPYC).", "anneals by molecular dynamics, and relaxations with a learned potential, and not DFT (72 atoms): 84 s on one shared H100.", "relaxations with a learned potential, and not DFT, 2 runs (72 to 80 atoms): 1 to 2 s each on one shared H100.", "rev-vdW-DF2 relaxation of a slab in our DFT code, 11 runs (72 to 80 atoms): 42 to 168 s each on 16 vCPUs (AMD EPYC, Intel Xeon).", "rev-vdW-DF2 single point on a slab in our DFT code, with a search for lower electronic states, 7 runs (72 to 80 atoms): 16 to 556 s each on 16 vCPUs (AMD EPYC, Intel Xeon).", "a search for a fragment's poses with the learned potential PET-MAD (72 atoms): 858 s on 16 vCPUs (AMD EPYC).", "a search for a fragment's poses among spectators with the learned potential PET-MAD (80 atoms): 679 s on 16 vCPUs (AMD EPYC).", "a search for spectators' places around a held fragment with the learned potential PET-MAD (80 atoms): 71 s on 16 vCPUs (AMD EPYC).", "r²SCAN+rVV10 single point on a slab in our DFT code, with a search for lower electronic states, 4 runs (72 to 80 atoms): 123 to 237 s each on 16 vCPUs (AMD EPYC, Intel Xeon).", "optB88-vdW single point on a slab in our DFT code, with a search for lower electronic states, 4 runs (72 to 80 atoms): 41 to 52 s each on 16 vCPUs (AMD EPYC, Intel Xeon).", "RPBE single point on a slab in our DFT code, with a search for lower electronic states, 4 runs (72 to 80 atoms): 29 to 70 s each on 16 vCPUs (AMD EPYC, Intel Xeon).", "rev-vdW-DF2 force constants of an adsorbate by finite differences in our DFT code, 2 runs (80 atoms): 571 to 572 s each on 16 vCPUs (Intel Xeon).", "rev-vdW-DF2 relaxation with a molecule's height held in our DFT code, with the learned potential PET-MAD choosing the steps, 2 runs (80 atoms): 203 to 214 s each on 16 vCPUs (AMD EPYC, Intel Xeon)."]}